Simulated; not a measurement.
{"formula": "ScCoAl", "space_group": "Pnma", "property": "relaxed structure and formation energy", "method": {"name": "r²SCAN", "program": "dft", "known_error": "On magnetic metals in our tests, it missed measured formation enthalpies by 0.08 eV per atom and volumes by 2% on average. Its competing phases and elements may have used any of our builds. Put on one zero, their energies agreed within 0.13 meV per atom in nine of ten, but about one magnetic run in fifty ended in another state."}, "notes": ["A learned potential took the relaxation's first steps, and DFT finished it. No distortion of lower symmetry was looked for, except any that an order of spins or orbitals brings, so the crystal may be unstable against one.", "The hull is built from a list of measured and predicted phases of these elements, in the same method. Most of those were relaxed by a learned potential and then loosely by DFT, which in a few left the potential's cell as it was.", "In our tests the cohesive energies of 22 transition metals missed by 0.4 eV per atom on average, and a compound carries its elements' errors in proportion.", "The states at the Fermi level are averaged over about 0.1 eV.", "The formation energy is relative to hcp Sc (ferromagnetic in r²SCAN, unlike the real metal; the moments lower that metal by about 40 meV per Sc atom), ferromagnetic fcc Co (lower in r²SCAN than its usual form) and fcc Al.", "r²SCAN puts the magnetic metals Cr, Fe and Co too low in energy beside many of their compounds, so one that has been made can seem unstable, most of all where that element is among its competing phases. In our tests, the formation energies of CoSb, Co₂P, Zr₂Co, HfCo₂, FeGe, FeSi and Cr₃Si lay about 0.1 to 0.2 eV per atom above measured ones, but those of Pt's alloys with Cr or Fe (CrPt₃, FePt, FePt₃ and Fe₃Pt) lay about as far below."], "caution": "Some of these results are doubtful; see the notes after them.", "values": {"formation_energy_eV_per_atom": -0.422, "energy_above_hull_meV_per_atom": 55, "cohesive_energy_eV_per_atom": 4.54, "band_gap_eV": 0.0, "states_at_fermi_level_per_eV_per_atom": 0.48, "unenhanced_sommerfeld_coefficient_mJ_per_K2_per_mol_of_atoms": 1.13, "density_g_per_cm3": 4.64, "volume_Å3_per_atom": 15.61, "magnetic_order": "antiferromagnetic", "kind_of_order_is_decided_in_this_method": true, "net_moment_μB_per_formula_unit": 0.0, "dimensions_of_bonding": 3, "is_polar": false, "nearest_neighbours_Å": {"Co–Al": 2.47, "Sc–Co": 2.7}, "neighbours": {"Sc": "5 Co (2 at 2.70, 2 at 2.75 and 1 at 2.80 Å), 6 Al (1 at 2.96, 3 at 2.99 and 2 at 3.05 Å) and 4 Sc (2 at 3.32 and 2 at 3.35 Å)", "Co": "4 Al (1 at 2.47, 1 at 2.48 and 2 at 2.50 Å) and 5 Sc (2 at 2.70, 2 at 2.75 and 1 at 2.80 Å)", "Al": "4 Co (1 at 2.47, 1 at 2.48 and 2 at 2.50 Å), 2 Al at 2.77 Å and 6 Sc (1 at 2.96, 3 at 2.99 and 2 at 3.05 Å) [distorted cuboctahedron]"}, "shortest_distances_of_other_pairs_Å": {"Co–Co": 3.58}, "lowest_mixture_of_other_formulas": [{"formula": "Sc6Co5Al7", "space_group": "P6_3/mcm", "share_of_atoms": 0.75, "formation_energy_eV_per_atom": -0.509, "structure_is_by_analogy": true}, {"formula": "Sc2Co3Al", "space_group": "P6_3/mmc", "share_of_atoms": 0.25, "formation_energy_eV_per_atom": -0.382, "structure_is_from": "Alexandria"}], "energy_above_that_mixture_meV_per_atom": 55}, "structure": {"cell": {"a": 6.296, "b": 3.91, "c": 7.607}, "sites": [["Sc", "4c", 0.03, 0.25, 0.175], ["Co", "4c", 0.2635, 0.25, 0.8624], ["Al", "4c", 0.1424, 0.25, 0.5522]], "relaxed_in": "r²SCAN", "before_relaxation": {"source": "a calculated one from the Open Quantum Materials Database", "space_group": "Pnma", "cell": {"a": 6.302, "b": 3.88, "c": 7.615}, "sites": [["Sc", "4c", 0.0326, 0.25, 0.1748], ["Co", "4c", 0.2605, 0.25, 0.8664], ["Al", "4c", 0.1415, 0.25, 0.555]]}}, "notes_on_the_results": {"notes": ["Another structure of this formula, one from the Materials Project in space group Amm2, lies 18 meV per atom below the crystal. That structure has a formation energy of −0.440 eV per atom and 15.6 Å³ per atom, and is listed with 12 atoms in its primitive cell. On its own mesh of k-points, that structure's gap is zero in r²SCAN.", "The relaxed crystal is itself among the listed phases, one from OQMD.", "DFT often gives a metal weak moments that the real one lacks, so this one's may not be real.", "In its magnetic order, a distortion strains the crystal by up to 0.3%, which is averaged out in the structure that is given."]}, "run_times": {"relaxation_and_ground_state": ["The learned potential PET-OMat, first guess at the structure, which DFT may not use (12 atoms): 10 s on 4 vCPUs (AMD EPYC).", "r²SCAN single point, 10 runs (12 atoms): from 13 s (200 k-points, light settings) to 97 s (200 k-points, spin-polarised, light settings) on 4 vCPUs (Intel Xeon), summing to 7.4 min.", "r²SCAN single point, 11 runs: from 11 s (12 atoms, 200 k-points, spin-polarised, light settings) to 61 s (24 atoms, 96 k-points, spin-polarised, light settings) on 16 vCPUs (Intel Xeon), summing to 6.4 min.", "r²SCAN relaxation, 4 runs: from 25 s (12 atoms, 224 k-points, 7 steps) to 38 s (24 atoms, 120 k-points, spin-polarised, 5 steps) on 16 vCPUs (Intel Xeon), summing to 2.1 min.", "r²SCAN single point with band energies (24 atoms, 240 k-points, bands at 216 k-points, spin-polarised): 2.1 min on 16 vCPUs (Intel Xeon).", "Together these used 3.3 vCPU-hours."]}}